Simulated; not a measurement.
{"material": "amorphous SiO₂/largely crystalline HfO₂ with an oxide layer of Pa, at 3.6×10¹⁴ cations/cm²", "family": "thinner and thicker dipole layers between amorphous silica and largely crystalline hafnia", "design": {"dopant": "Pa", "codopant": null, "share": 50, "cations": 4}, "added_cations_1e14_per_cm2": {"Pa": 3.63}, "method": "Learned potentials made this structure. NEP89 quenched the two films, and PET-MAD relaxed them, and then, with every mass set to 25 u, melted the middle of the stack at 5000 K, held it at 3200 K for 4.5 ps, cooled it to 1400 K in 9 ps and then to 100 K, and relaxed it. r²SCAN at 500 eV (PAW, Γ point, dipole correction) then relaxed it for up to 12 steps, towards 0.12 eV/Å. Atoms tagged 0 stayed where the potentials put them, and those tagged 2 moved as one body. The undoped stacks' and crystalline oxides' values were calculated beforehand in the DFT code, with the same PAW files. A threshold shift is the vacuum step of a blank, which is the same stack with a layer of HfO₂, less this stack's. The blank's layer has as many cations as this one. What HSE06 adds to the blank is taken from a blank with eight. No cell was tested for whether bonds still join the silica to the hafnia.", "check_against_measurements": "At this dose the method failed its check. With La, Al and Y, mean shifts from the blank were 0.165 V off, where predicting no shift gives 0.166, though the three came out in the measured order. From the stack with no layer, which wasn't the check's zero, they were 0.05 V off. The measured values were interpolated or scaled from other doses, and the other elements and quantities are unchecked at this one. No measured shift was compared for Pa.", "limits": "There is no silicon channel, gate metal or fixed charge, and the layer was put at the interface by hand. The potentials have no explicit long-range electrostatics. PET-MAD's energies favour large dipoles more than r²SCAN's do, so it probably exaggerates differences between layers. The slab's free faces can set its gap. The melt's height is fixed by an assumed volume for each oxide, which the added thickness mostly repeats.", "note": "This is one small glass. Its step scatters from glass to glass by 0.6 to 1.2 V, depending on the layer, so only the mean of many is a prediction. A state's shares are as the DFT code divides it among the atoms, and another division would give other shares.", "zero_of_the_shifts": "The blank only adds HfO₂ to HfO₂, which should shift nothing, yet its vacuum step lies 0.21 ± 0.05 V from that of the stack with no layer, for an unknown cause. So the zero of these shifts is unsure by about that much, and those from the blank were mostly more negative than the measured ones.", "threshold_shift_of_all_cells_V": {"mean": -0.233, "standard_error": 0.067, "cells": 126, "mean_from_the_stack_with_no_layer": -0.027}, "r2SCAN": {"vacuum_step_hafnia_less_silica_eV": -1.704, "slab_gap_eV": 2.638, "highest_filled_state_shares": {"Si": 0.02, "O": 0.93, "Hf": 0.02, "Pa": 0.03}, "lowest_empty_state_shares": {"Si": 0.0, "O": 0.08, "Hf": 0.0, "Pa": 0.91}, "threshold_shift_V": 0.261, "largest_force_left_eV_per_angstrom": 0.085, "dopants": {"Pa": {"effective_coordination_number": 4.93, "oxygen_bond_angstrom": 2.168, "share_of_its_oxygens_on_Si": 0.25, "share_of_its_oxygens_on_Hf": 0.85}}, "Si_O_Si_bridges": 41, "oxygens_on_one_Si": 14, "O_O_bonds": 0}, "structure_from_the_learned_potentials": {"cell_angstrom": [10.5, 10.5, 28.0], "elements": "Si O O O O O O Si O Si O O Si O Si Si O O O O O O O Si O Si Si Si O Si O O Si O Si O O O Si Si O O O O O O Si Si O O O O O O Si Si O O O O O Si Si O O O O Si O Si O Si Hf O O Hf O O Hf Hf Hf O O Hf O O Hf O O O O O O Hf Hf O O Hf O O O O O O O O Hf O O Hf O O Hf Hf O O Hf O O O O O O Hf O Hf O O O Hf O O O Hf Hf Hf Hf O O O O O Hf Hf O O O Pa O O Pa O Pa Pa O O O O", "tags": "11101010101011101001100101010110001111101001011000011100110100110100000121111222111222112121221211121112111222122122121122212111121221212121222211111111111111", "positions_angstrom": [[8.84, 6.406, 12.969], [3.274, 9.459, 11.48], [10.444, 6.283, 12.868], [4.388, 4.452, 6.075], [4.159, 7.368, 10.199], [7.135, 4.186, 6.008], [5.008, 1.395, 14.274], [8.097, 5.47, 6.383], [3.131, 1.598, 12.262], [2.338, 1.19, 5.819], [6.484, 1.154, 9.815], [5.652, 2.505, 7.452], [5.632, 7.649, 9.625], [6.852, 6.6, 9.89], [8.304, 3.777, 11.552], [0.326, 8.301, 8.444], [7.291, 2.872, 14.805], [5.387, 7.601, 8.053], [7.51, 8.94, 6.986], [7.933, 2.34, 12.136], [1.55, 8.02, 14.056], [2.685, 3.723, 7.787], [7.8, 0.941, 7.577], [0.521, 2.752, 10.921], [9.202, 10.196, 5.431], [6.796, 10.376, 10.802], [0.176, 9.542, 5.762], [0.943, 7.535, 12.63], [9.549, 5.746, 5.682], [3.287, 2.901, 11.322], [7.132, 0.506, 15.518], [5.148, 8.707, 5.791], [6.307, 1.23, 8.224], [0.181, 9.492, 7.376], [2.801, 8.199, 10.591], [5.102, 4.192, 14.825], [9.621, 8.264, 9.536], [3.449, 5.948, 13.952], [7.284, 5.25, 9.109], [5.132, 10.328, 6.047], [8.096, 4.938, 12.73], [1.743, 5.409, 5.847], [5.978, 4.854, 8.289], [4.24, 3.946, 12.165], [0.517, 6.892, 7.654], [3.434, 2.383, 9.759], [3.902, 4.404, 13.732], [0.481, 6.482, 6.08], [0.49, 7.967, 5.294], [2.345, 2.781, 5.362], [3.814, 0.568, 5.502], [6.192, 9.07, 10.089], [1.752, 8.501, 9.325], [9.818, 3.803, 11.008], [2.765, 4.144, 6.217], [6.256, 7.944, 6.722], [7.46, 4.13, 10.238], [2.69, 3.451, 14.384], [8.501, 5.274, 7.959], [0.354, 1.512, 11.967], [6.557, 0.323, 5.384], [7.849, 10.387, 6.315], [6.13, 1.81, 15.294], [2.034, 7.119, 11.546], [1.267, 0.123, 5.19], [0.87, 2.354, 9.381], [5.297, 0.058, 7.673], [2.272, 2.344, 8.532], [1.971, 1.234, 7.403], [5.749, 4.013, 6.898], [7.004, 6.656, 6.103], [9.235, 8.665, 11.078], [9.951, 2.1, 22.375], [4.682, 3.883, 18.627], [5.521, 2.265, 16.754], [6.287, 9.112, 18.562], [1.701, 5.111, 16.845], [3.553, 3.849, 22.802], [2.11, 7.348, 21.28], [4.701, 5.597, 22.368], [4.145, 7.292, 15.251], [5.987, 6.704, 14.875], [1.902, 7.445, 19.122], [9.949, 5.6, 22.384], [5.951, 5.598, 20.783], [5.993, 0.347, 22.749], [0.807, 2.119, 18.652], [2.63, 0.314, 14.368], [8.801, 7.351, 22.81], [8.355, 6.728, 14.472], [8.804, 0.356, 22.81], [4.701, 0.002, 18.515], [8.802, 3.848, 22.805], [4.7, 9.095, 22.374], [1.524, 1.889, 13.686], [0.7, 9.093, 20.798], [0.162, 0.446, 14.708], [5.937, 2.087, 18.71], [4.595, 7.786, 18.886], [0.744, 3.851, 22.748], [10.134, 3.836, 18.526], [8.422, 9.558, 13.839], [2.049, 3.843, 19.196], [3.228, 9.096, 20.986], [7.146, 0.44, 19.166], [8.155, 9.017, 17.399], [3.143, 9.173, 18.442], [8.48, 2.101, 20.986], [0.744, 0.35, 22.748], [7.366, 7.35, 21.276], [6.106, 0.112, 12.21], [3.553, 7.348, 22.801], [9.952, 9.099, 22.385], [1.027, 5.604, 18.629], [8.479, 9.102, 20.999], [3.225, 5.598, 20.985], [7.137, 4.997, 15.158], [0.707, 2.099, 20.793], [2.041, 2.209, 17.046], [4.147, 5.932, 16.947], [0.699, 5.602, 20.796], [3.232, 2.097, 20.992], [5.994, 3.854, 22.748], [5.404, 5.922, 18.625], [3.553, 0.346, 22.804], [1.482, 9.504, 15.298], [1.995, 0.243, 19.164], [1.811, 3.589, 11.487], [8.382, 7.488, 11.839], [7.367, 0.351, 21.282], [8.795, 4.604, 16.185], [8.478, 5.601, 20.995], [5.993, 7.344, 22.744], [8.535, 4.988, 18.025], [7.364, 3.851, 21.276], [4.259, 10.459, 13.002], [4.7, 2.098, 22.381], [7.1, 7.24, 19.187], [5.954, 2.104, 20.798], [3.031, 8.735, 16.467], [0.743, 7.35, 22.758], [5.954, 9.094, 20.791], [2.115, 3.848, 21.276], [2.116, 0.347, 21.277], [9.913, 0.621, 18.598], [7.287, 3.633, 19.095], [10.164, 2.793, 14.079], [8.852, 1.295, 13.776], [0.083, 8.794, 11.984], [4.813, 8.882, 14.156], [7.116, 8.772, 15.147], [0.544, 9.103, 17.028], [3.345, 3.843, 16.802], [9.859, 9.074, 18.629], [9.773, 6.611, 18.38], [5.739, 8.572, 16.659], [8.4, 10.066, 11.03], [6.688, 5.479, 17.154]]}, "structure_after_r2SCAN": {"cell_angstrom": [10.5, 10.5, 28.0], "elements": "Si O O O O O O Si O Si O O Si O Si Si O O O O O O O Si O Si Si Si O Si O O Si O Si O O O Si Si O O O O O O Si Si O O O O O O Si Si O O O O O Si Si O O O O Si O Si O Si Hf O O Hf O O Hf Hf Hf O O Hf O O Hf O O O O O O Hf Hf O O Hf O O O O O O O O Hf O O Hf O O Hf Hf O O Hf O O O O O O Hf O Hf O O O Hf O O O Hf Hf Hf Hf O O O O O Hf Hf O O O Pa O O Pa O Pa Pa O O O O", "tags": "11101010101011101001100101010110001111101001011000011100110100110100000121111222111222112121221211121112111222122122121122212111121221212121222211111111111111", "positions_angstrom": [[8.808, 6.353, 12.931], [3.218, 9.345, 11.436], [10.407, 6.181, 12.831], [4.388, 4.452, 6.075], [4.166, 7.291, 10.182], [7.135, 4.186, 6.008], [4.86, 1.396, 14.074], [8.097, 5.47, 6.383], [2.995, 1.468, 12.174], [2.338, 1.19, 5.819], [6.487, 1.126, 9.816], [5.652, 2.505, 7.452], [5.634, 7.61, 9.619], [6.866, 6.58, 9.883], [8.276, 3.73, 11.515], [0.326, 8.301, 8.444], [7.183, 2.746, 14.723], [5.387, 7.601, 8.053], [7.51, 8.94, 6.986], [7.909, 2.293, 12.089], [1.631, 7.847, 13.92], [2.685, 3.723, 7.787], [7.8, 0.941, 7.577], [0.482, 2.742, 10.889], [9.202, 10.196, 5.431], [6.792, 10.339, 10.786], [0.176, 9.542, 5.762], [0.938, 7.393, 12.523], [9.549, 5.746, 5.682], [3.236, 2.789, 11.28], [6.944, 0.37, 15.324], [5.148, 8.707, 5.791], [6.307, 1.23, 8.224], [0.181, 9.492, 7.376], [2.783, 8.101, 10.513], [5.007, 4.06, 14.752], [9.618, 8.251, 9.528], [3.36, 5.785, 13.8], [7.289, 5.235, 9.099], [5.132, 10.328, 6.047], [8.045, 4.889, 12.702], [1.743, 5.409, 5.847], [5.978, 4.854, 8.289], [4.24, 3.779, 12.104], [0.517, 6.892, 7.654], [3.434, 2.306, 9.726], [3.843, 4.258, 13.632], [0.481, 6.482, 6.08], [0.49, 7.967, 5.294], [2.345, 2.781, 5.362], [3.814, 0.568, 5.502], [6.183, 9.037, 10.08], [1.762, 8.491, 9.274], [9.797, 3.811, 10.995], [2.765, 4.144, 6.217], [6.256, 7.944, 6.722], [7.44, 4.094, 10.208], [2.618, 3.316, 14.291], [8.501, 5.274, 7.959], [0.256, 1.501, 11.927], [6.557, 0.323, 5.384], [7.849, 10.387, 6.315], [5.971, 1.704, 15.133], [1.973, 6.981, 11.391], [1.267, 0.123, 5.19], [0.852, 2.359, 9.356], [5.297, 0.058, 7.673], [2.272, 2.344, 8.532], [1.971, 1.234, 7.403], [5.749, 4.013, 6.898], [7.004, 6.656, 6.103], [9.228, 8.626, 11.067], [9.702, 1.887, 22.151], [4.459, 3.705, 18.414], [5.3, 2.061, 16.582], [6.026, 8.898, 18.349], [1.508, 4.957, 16.644], [3.304, 3.636, 22.578], [1.861, 7.135, 21.056], [4.452, 5.384, 22.144], [4.037, 7.15, 15.099], [5.885, 6.574, 14.607], [1.664, 7.23, 18.912], [9.7, 5.386, 22.159], [5.702, 5.385, 20.559], [5.744, 0.134, 22.525], [0.56, 1.935, 18.408], [2.569, 0.163, 14.285], [8.552, 7.138, 22.586], [8.298, 6.707, 14.415], [8.555, 0.143, 22.586], [4.452, -0.263, 18.295], [8.553, 3.635, 22.581], [4.45, 8.882, 22.149], [1.425, 1.746, 13.643], [0.451, 8.88, 20.574], [0.087, 0.27, 14.498], [5.768, 1.923, 18.51], [4.353, 7.571, 18.709], [0.495, 3.638, 22.524], [9.892, 3.677, 18.341], [8.35, 9.47, 13.775], [1.835, 3.643, 18.943], [2.979, 8.883, 20.762], [6.906, 0.237, 18.944], [7.94, 8.845, 17.203], [2.898, 8.954, 18.262], [8.231, 1.888, 20.762], [0.495, 0.137, 22.524], [7.117, 7.137, 21.052], [6.083, 0.044, 12.192], [3.303, 7.135, 22.576], [9.702, 8.886, 22.161], [0.792, 5.415, 18.412], [8.23, 8.889, 20.775], [2.976, 5.385, 20.76], [7.018, 4.88, 14.98], [0.458, 1.886, 20.568], [1.755, 2.044, 16.781], [3.937, 5.748, 16.756], [0.45, 5.39, 20.572], [2.982, 1.884, 20.767], [5.744, 3.642, 22.524], [5.185, 5.728, 18.412], [3.304, 0.133, 22.58], [1.377, 9.34, 15.123], [1.724, 0.049, 18.939], [1.794, 3.543, 11.447], [8.37, 7.436, 11.8], [7.118, 0.138, 21.058], [8.675, 4.563, 16.031], [8.229, 5.388, 20.771], [5.743, 7.131, 22.52], [8.317, 4.88, 17.86], [7.115, 3.638, 21.052], [4.192, 10.362, 12.912], [4.45, 1.885, 22.156], [6.881, 7.011, 18.963], [5.704, 1.891, 20.574], [2.891, 8.566, 16.292], [0.494, 7.137, 22.534], [5.704, 8.881, 20.567], [1.866, 3.634, 21.051], [1.867, 0.134, 21.053], [9.667, 0.458, 18.291], [7.076, 3.446, 18.886], [10.064, 2.636, 14.122], [8.74, 1.198, 13.735], [0.083, 8.698, 11.971], [4.773, 8.798, 14.061], [6.974, 8.622, 14.968], [0.382, 8.923, 16.83], [3.122, 3.677, 16.631], [9.656, 8.912, 18.397], [9.571, 6.486, 18.179], [5.558, 8.239, 16.486], [8.397, 10.032, 11.033], [6.488, 5.276, 16.956]]}, "run_times": ["melt and quench of 2 cells with the learned potential PET-MAD, 64 runs (158 atoms): 2,570 to 5,644 s each on 4 vCPUs (AMD EPYC, Intel Xeon).", "r²SCAN relaxation, 128 runs (158 atoms): 248 to 4,506 s each on 16 vCPUs (AMD EPYC, Intel Xeon).", "HSE06 single point, 4 runs (158 atoms): 393 to 903 s each on 16 vCPUs (AMD EPYC, Intel Xeon)."]}